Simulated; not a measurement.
{"step": "HCHO* → CH2* + O*", "covered_by": "(EtCp)*, 3 in the cell, or 1.9 a nm²", "abbreviations": {"EtCp": "ethylcyclopentadienyl, C7H9"}, "face": "Rh(111)", "about": "Part of a network of reactions for the thermal atomic layer deposition of Rh on itself. The slab was cut from the crystal at rev-vdW-DF2's lattice (a = 3.811 Å), and is 6.6 Å thick, with its lowest 50% of atoms held. In rev-vdW-DF2's tests of this slab with Cl, CO and an adatom, a finer k-mesh than the energies' moved an energy of adsorption by up to 0.01 eV (0.6%), a wider cell (where the site was the same) by 0.04 eV (2.1%), and more held layers by 0.06 eV (3.0%), where the percentages are of those energies' mean size. The clean slab has no moment in rev-vdW-DF2, but r²SCAN+rVV10 has a magnetic state that is 3 meV an atom lower, which isn't used.", "method": "Plane-wave PAW DFT in our DFT code. rev-vdW-DF2 made the structures and vibrations, from starts that learned potentials proposed, and r²SCAN+rVV10, optB88-vdW and RPBE are single points on those structures. optB88-vdW is close kin to rev-vdW-DF2, so their agreement shows little. RPBE has no dispersion, so it binds large fragments too weakly, to the slab and to each other. A star marks what is adsorbed. Energies are electronic, with no zero-point energy unless they say so. PET-MAD ran with D3 dispersion. The slab is Rh100, with its lowest 50 atoms held, in a cell of 1.57 nm² by 25 Å, with a dipole correction. Its k-mesh is 2×2 shifted for structures and 3×3 for energies, which are extrapolated from a Gaussian smearing of 0.2 eV. Each energy had a search for lower electronic states. rev-vdW-DF2's also tested for a magnet, and the other methods have spin only where it found one. In a bond or a structure the slab's atoms are marked (s) and the layer's (l), and z is from the slab's highest atom under the layer alone. Atoms count as bonded within 1.22 times the sum of their covalent radii plus 0.1 Å, and hollows of different stacking aren't told apart. Wavenumbers are with the slab held still, so by the reduced mass the stretch of a bond to one of its atoms is too low, by up to about half where that atom is much the lighter. The layer is held still too, so the stretch of a heavy atom's bond to one of its light atoms can be several times too low. The layer's copies are spectators, and whatever the equation names is added to them. Every structure has that same count, which stay whole on the slab but are arranged anew, and its energy is taken against the layer alone, as its own search arranged it, which needn't be the lowest way. What is added can squeeze the spectators into the rest of a small cell, which can cost more than on a wide face at this coverage. Only a metal atom that is added, bare or in a complex, may bond to spectators, and not if one of its ligands is their like. Any other bond to one counts as another species, and so as another step. Whether such a layer would form, or last at a process's temperature, isn't tested here. Each reactant and product is at its lowest found, in a cell of its own with the whole layer.", "the_layer_alone_in_rev-vdW-DF2": {"copies_by_their_bonds": {"C to 1 Rh (×5)": 3}}, "search": "The learned potential PET-MAD began 18 scans and 40 guesses with the bonds half made, tried tops in 112 further arrangements of the spectators, and refined the lowest. DFT tried 3 of its lowest paths, and a lower one may exist. Moves between sites, of the spectators too, are taken to be faster than the step.", "known_errors": ["Against 15 barriers of small molecules on Ru, Rh, Ir and NiAl, derived from measurements (three are those of functionals that match molecular beams, one of them RPBE), the mean absolute error was 0.41 eV (46% of the mean size) in rev-vdW-DF2, 0.50 (55%) in r²SCAN+rVV10, 0.35 (39%) in optB88-vdW and 0.16 (18%) in RPBE. On average rev-vdW-DF2 put the 7 from the gas 0.56 eV (77%) too low, the 5 splittings on the surface 0.29 eV (31%) too low and the 3 recombinations 0.28 eV (22%) too high. In rev-vdW-DF2, 29 differences between them of over 0.2 eV (0.87 on average) were 58% off, and 86% had the right sign. So rev-vdW-DF2 missed our pass mark (0.2 eV and 25%, with differences under 50% off and 85% right in sign). RPBE met it. Trends between faces are barely tested. No measured case had a halogen, a precursor or a large ligand, or was on Mo or a silicide.", "That check is of clean faces. Among spectators only two values were checked, water's binding among O on Ru and CO's barrier to burning among O on Rh (with 0.44 of a layer, against the measured 0.5), and the mean absolute error was 0.18 eV (20% of the mean size) in rev-vdW-DF2, 0.33 (37%) in r²SCAN+rVV10, 0.18 (21%) in optB88-vdW and 0.27 (30%) in RPBE. These are too few for a pass.", "A lower arrangement may exist. A fragment that is no step's reactant has seldom had such a start.", "Of 161 random states and tops on covered faces, a search twice as long from another seed found one lower by over 0.1 eV for 29 (18%), by 1.12 eV at most, and only a higher one for 25. It found one for 1 of the 2 that had none.", "In 14 random cases with no spin in the narrower cells, VASP's r²SCAN+rVV10 gave the saddles' heights over their two ends within 0.008 eV of this program's on average (1.0% of their mean size), and 0.04 eV at worst."], "outcome": "The top is a saddle that was converged on DFT's forces, with a negative curvature along its mode. DFT relaxations from its two sides gave the structures before and after it. Those could stop at 0.05 eV/Å, so either may be a shelf and no true minimum.", "top_above_the_reactants_eV": {"covered": {"rev-vdW-DF2": 1.03, "r²SCAN+rVV10": 1.12, "optB88-vdW": 1.02}, "clean": {"rev-vdW-DF2": 1.1, "r²SCAN+rVV10": 1.14, "optB88-vdW": 1.08, "RPBE": 1.13}}, "top_above_the_free_molecule_eV": {"covered": {"rev-vdW-DF2": 0.01, "r²SCAN+rVV10": -0.14, "optB88-vdW": -0.03, "RPBE": 0.61, "range": "0.75 eV, 380% of their mean size (0.15 eV without RPBE)", "signs": "differ, but only by RPBE's"}, "clean": {"rev-vdW-DF2": -0.03, "r²SCAN+rVV10": -0.25, "optB88-vdW": -0.03, "RPBE": 0.78}}, "top_above_the_products_eV": {"covered": {"rev-vdW-DF2": 1.24, "r²SCAN+rVV10": 1.35, "optB88-vdW": 1.1, "RPBE": 1.43, "range": "0.33 eV, 26% of their mean size (0.25 eV without RPBE)"}, "clean": {"rev-vdW-DF2": 1.43, "r²SCAN+rVV10": 1.58, "optB88-vdW": 1.32, "RPBE": 1.35}}, "reaction_energy_eV": {"covered": {"rev-vdW-DF2": -0.2, "r²SCAN+rVV10": -0.23, "optB88-vdW": -0.08, "signs": "agree"}, "clean": {"rev-vdW-DF2": -0.33, "r²SCAN+rVV10": -0.43, "optB88-vdW": -0.24, "RPBE": -0.23}}, "rise_of_the_top_from_the_clean_face_eV": {"rev-vdW-DF2": 0.04, "r²SCAN+rVV10": 0.11, "optB88-vdW": 0.0, "RPBE": -0.17, "range": "0.28 eV, of values near zero (0.11 eV without RPBE)", "signs": "differ, but only by RPBE's"}, "rates": {"about": "By transition-state theory, at kT/h over the highest in free energy of the top and the two sides, with no tunnelling, diffusion or count of equivalent paths. Where two fragments meet, a constant is per site, and is to be multiplied by both coverages. The adsorbate's atoms vibrate harmonically on a rigid slab, with imaginary modes and those under 50 cm⁻¹ raised to that, which understates the entropy of what is loosely bound. They leave out the layer's own vibrations and the entropy of its arrangements.", "°C": [200, 300, 400], "forward": {"rev-vdW-DF2_zero_point_change_to_the_top_eV": -0.06, "rev-vdW-DF2_prefactor_over_the_top_at_300_°C_per_s": "6.4e+12", "log10_rate_constant_per_s": {"rev-vdW-DF2": [2.4, 4.3, 5.6], "r²SCAN+rVV10": [1.4, 3.5, 4.9], "optB88-vdW": [2.5, 4.4, 5.7], "RPBE": [6.0, 7.2, 8.1], "range": [4.6, 3.7, 3.2], "range_without_RPBE": [1.1, 0.9, 0.8]}}, "backward": {"rev-vdW-DF2_zero_point_change_to_the_top_eV": 0.05, "rev-vdW-DF2_prefactor_over_the_top_at_300_°C_per_s": "1.2e+13", "log10_rate_constant_per_s": {"rev-vdW-DF2": [-0.7, 1.8, 3.5], "r²SCAN+rVV10": [-1.9, 0.8, 2.6], "optB88-vdW": [0.8, 3.0, 4.5], "RPBE": [-2.8, 0.0, 2.0], "range": [3.6, 3.0, 2.5], "range_without_RPBE": [2.7, 2.2, 1.9]}}, "from_the_gas": {"about": "Of an ideal gas that is trapped at every collision, and then either leaves or takes this step, on 15 sites a nm². It assumes a free way to where the path begins, which may be a ready hole in the layer, so the real chance may be orders of magnitude lower.", "collisions_per_site_and_s_at_10_Pa": [15000.0, 13000.0, 12000.0], "log10_chance_per_collision_if_the_way_in_is_free": {"rev-vdW-DF2": [-4.3, -4.2, -4.1], "r²SCAN+rVV10": [-2.7, -2.9, -2.9], "optB88-vdW": [-3.9, -3.8, -3.8], "RPBE": [-10.7, -9.5, -8.6], "range": [8.0, 6.6, 5.7], "range_without_RPBE": [1.6, 1.3, 1.2]}}}, "in_rev-vdW-DF2": {"apart": {"HCHO*": "C to 1 Rh; O to 1 Rh", "CH2*": "C to 3 Rh; H to 1 Rh", "O*": "O to 3 Rh"}, "along_the_path": {"before": {"eV_against_the_top_on_the_structures_mesh": -1.09, "parting_C1–O4_Å": 1.39, "bonded": "C to 1 Rh; O to 2 Rh"}, "top": {"eV_against_the_top_on_the_structures_mesh": 0.0, "parting_C1–O4_Å": 2.08, "bonded": "C to 1 Rh; O to 2 Rh"}, "after": {"eV_against_the_top_on_the_structures_mesh": -1.17, "parting_C1–O4_Å": 2.77, "bonded": "C to 3 Rh; H to 1 Rh; O to 3 Rh"}}, "at_the_top": {"bonds_to_the_slab_Å": {"C1–Rh(s)": [1.91], "O4–Rh(s)": [2.02, 2.02]}, "own_bonds_Å": {"C1–H2": 1.1, "C1–H3": 1.1}, "bader_charge_e": -0.77, "bader_charges_e": {"C1": -0.07, "H2": 0.04, "H3": 0.04, "O4": -0.77}, "work_function_eV": {"the_layer_alone": 3.77, "with_it": 3.8}, "wavenumbers_cm-1": "414i 157 173 301 462 572 587 655 894 1309 2945 3038", "to_the_nearest_spectators_Å": ["H3–H(l) 2.33", "C1–H(l) 3.13", "O4–C(l) 3.64"], "structure_Å": "C1 0.00 0.00 1.74; H2 -0.55 -0.76 2.31; H3 0.36 0.84 2.35; O4 -1.75 1.03 1.25; Rh(s) 0.65 -0.34 -0.02; Rh(s) -2.05 -0.35 -0.21; Rh(s) -0.72 1.99 -0.21; H(l) 1.31 2.96 2.26; H(l) 2.02 -2.29 2.43; C(l) -5.17 -0.04 1.87"}}, "notes": ["Some of the clean face's values are from a cell of another width."], "doubts": ["The barrier to getting through the layer from the gas has no estimate here, and may be what limits this step."], "run_times": ["a search for a fragment's layers with the learned potential PET-MAD (196 atoms): 5,414 s on 16 vCPUs (AMD EPYC).", "anneals by molecular dynamics, and relaxations with a learned potential, and not DFT (148 atoms): 151 s on one shared H100.", "relaxations with a learned potential, and not DFT (148 atoms): 2 s on one shared H100.", "rev-vdW-DF2 relaxation of a slab in our DFT code, 4 runs (148 atoms): 280 to 813 s each on 16 vCPUs (AMD EPYC).", "rev-vdW-DF2 single point on a slab in our DFT code, with a search for lower electronic states, 4 runs (148 to 152 atoms): 108 to 1,848 s each on 16 vCPUs (AMD EPYC, Intel Xeon).", "a search for a fragment's poses with the learned potential PET-MAD (104 atoms): 152 s on 16 vCPUs (Intel Xeon).", "a search for a step's saddles with the learned potential PET-MAD, 2 runs (104 to 152 atoms): 1,740 to 2,032 s each on 16 vCPUs (AMD EPYC).", "a search for a fragment's poses among spectators with the learned potential PET-MAD (152 atoms): 574 s on 16 vCPUs (Intel Xeon).", "rev-vdW-DF2 search for a saddle and its ends in our DFT code, with the learned potential PET-MAD choosing the steps (152 atoms): 1,903 s on 16 vCPUs (AMD EPYC).", "r²SCAN+rVV10 single point on a slab in our DFT code, with a search for lower electronic states, 2 runs (148 to 152 atoms): 344 to 562 s each on 16 vCPUs (AMD EPYC).", "optB88-vdW single point on a slab in our DFT code, with a search for lower electronic states, 2 runs (148 to 152 atoms): 174 to 185 s each on 16 vCPUs (AMD EPYC, Intel Xeon).", "RPBE single point on a slab in our DFT code, with a search for lower electronic states, 2 runs (148 to 152 atoms): 138 to 149 s each on 16 vCPUs (AMD EPYC, Intel Xeon).", "rev-vdW-DF2 force constants of an adsorbate by finite differences in our DFT code (152 atoms): 2,690 s on 16 vCPUs (Intel Xeon)."]}